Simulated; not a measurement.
{"property": "core-level binding energies and their shifts (XPS)", "surface": "bare Ru(0001)", "species": "InCl3 (indium trichloride), after a reaction on the surface. It is split into ClIn (bonded to the surface's Ru) and 2 × Cl (bonded to the surface's Ru). Within the adsorbate 2 In–Cl bonds opened.", "structure_from": "r²SCAN+rVV10 in our DFT code relaxed it, after a search with a learned potential. That search was for the whole adsorbate and met this product on the way, so other products may lie lower, and the barrier to it wasn't calculated. In that functional it lies at -4.82 eV from the clean slab and the free adsorbate.", "series": ["Core levels of the products of the adsorption of the compounds MCl3 on bare Ru(0001), changing the central atom M", "Core levels of the products of the adsorption of InCl3 on the close-packed faces of bare metals, changing the metal", "Core levels of the products of the adsorption of InCl3 on the metals, nitrides and oxides that meet in selective deposition, changing the surface", "Core levels of the products of the adsorption of InCl3 on Ru(0001), changing how the surface is ended"], "slab": "The slab was cut from the bulk crystal, with 4 atomic layers. The lowest 2 are held at the bulk's places. Here its cell has 64 Ru, In and 3 Cl in all, on 1.01 nm², which makes 0.99 of the added species per nm².", "definition": "A binding energy is the energy that takes one electron out of that atom's core shell, with the other electrons relaxed and the nuclei held, as in the main line of an X-ray photoelectron spectrum (XPS). It counts from the Fermi level. For a shift from a gas, the clean face's work function is added. A shift is this line less the other, so that a positive one is a higher binding energy. Its initial-state part is the change in the depth of the shell's Kohn–Sham level without a hole, and its final-state part is the rest, which is negative where the hole is better screened. Satellites, multiplets and vibrations are left out.", "method": "Plane-wave PAW DFT in VASP 6.6.1, in r²SCAN, RPBE and PBEsol, all on that one structure, with a cutoff of 450 eV, real-space projectors, Gaussian smearing of 0.15 eV, a shifted 3×3 mesh, and the Coulomb kernel cut off across the vacuum. The PAW files are Ru, In_d and Cl_GW. Each energy is the difference of two self-consistent total energies, with and without the hole (ΔSCF). The hole is spherical and has no spin, and the rest of the core is frozen. The runs have no spin. The electron goes to the Fermi level. Our own classical correction, for a charge and its mirror image with the calculated dipole, takes out the repulsion of the hole's periodic images. Charges are Bader's, from critic2, and count the hole's own. They're only a rough guide to a shift, since a hole makes its atom's basin swell, and the border between two atoms of one element moves easily. So a species' gain of Bader electrons overstates what the hole draws from the slab, most of all where its atom is bonded to the surface. A bond here is a distance within about 0.4 Å of the sum of two covalent radii.", "scale": "The calculation gives only differences, so each functional is made to match one measured line of each element, which no shift depends on: In 3d5/2 at 443.9 eV from the Fermi level in indium (as given by the X-Ray Data Booklet); Cl 2p3/2 at 207.39 eV in HCl gas (as given by Beach, 1985); Ru 3d5/2 at 280 eV from the Fermi level in ruthenium (as given by the X-Ray Data Booklet).", "known_errors": "Our lab check was on faces of metals, clean and with atoms or small molecules. r²SCAN missed 19 measured shifts of the substrate's own top atoms by 0.07 eV on average, or 20% of their mean size (RPBE by 0.06 eV and PBEsol by 0.06 eV), and by 0.1 at most, and had the right sign in 15 of the 15 of 0.2 eV or more. It missed 34 binding energies by 0.20 eV on average, or 0.05% (RPBE by 0.26 eV and PBEsol by 0.27 eV), and by 0.7 at most. In a change of those from one species or surface to another it missed by 0.29 eV, or 23% of the changes' mean size. That met our own marks. It had no case like this one, with such a species on this sort of substrate, so these values' errors may be larger. The scale of In is set in a metallic crystal, and carries over to other materials less well. On such scales r²SCAN's binding energies of gases were off from measurements by -0.1 to +0.1 eV for Sn, -1.2 to -0.3 eV for Ti, -1.1 to -0.3 eV for Cr, +0.3 to +0.4 eV for Fe and +0.2 to +0.9 eV for Co (at most 0.3%), and no other element was tested. A distance between such a line and another element's has that error too, and shifts between like compounds should be surer. On the molecules by which we chose the PAW files, r²SCAN's shifts differed on average from those of all-electron PySCF, whose whole core relaxes, by 0.04 eV for In (2%; 3 molecules; 0.08 eV in the final-state part alone), 0.09 eV for Cl (3%; 7 molecules; 0.03 eV in the final-state part alone) and 0.34 eV for Ru (5%; 3 molecules; 0.07 eV in the final-state part alone). In tests on Al, Cu or Ru, a line moved by 0.02 eV on average and 0.07 at most with the holes twice as far apart, at the same coverage (6 holes, in PBEsol); by 0.01 eV on average and 0.02 at most with a finer k-mesh (6 holes, in PBEsol); by 0.04 eV on average and 0.14 at most with a cutoff of 600 eV and exact projectors (6 holes, in r²SCAN). At the top of a tall species the holes' distance moved one by 0.11 eV. No thicker slab of a metal was tested. No shift of a surface species from a free molecule was checked against measurements, and such a one also has the error of the face's vacuum level. The lines are for this coverage, and include the field of the species in the other cells. In three PBEsol tests outside metals, a quarter of the coverage moved a line by 0.14 to 0.37 eV, or 14 to 27% of the species' change to the vacuum level. A line also depends on its structure: bonds 0.02 Å shorter moved one molecule's Hf 4f by 0.22 eV.", "substrate": {"about": "Its own lines are of a hole in a supercell of 96 atoms of the bulk crystal, at the slab's calculated lattice. The scales' crystals have lattices of their own, so even a pure metal's line can differ a little from the one that sets its scale.", "binding_energy_eV": {"Ru 3d5/2": {"r²SCAN": 279.99, "RPBE": 280.0, "PBEsol": 279.99}}, "clean_face's_work_function_eV": {"r²SCAN": 5.05, "RPBE": 4.87, "PBEsol": 5.17}, "work_function_with_the_species_in_r²SCAN_eV": 5.47}, "lines": [{"line": "In 3d5/2", "atom": "In1", "which_is": "In in ClIn, bonded to Cl, and to 3 Ru of the surface", "atoms_like_it_with_itself": 1, "bond_lengths_ang": {"Cl": [2.32], "surface Ru": [2.71, 2.73, 2.79]}, "height_over_the_clean_face's_outermost_heavy_atom_ang": 2.2, "binding_energy_eV": {"r²SCAN": 443.91, "RPBE": 443.95, "PBEsol": 443.95}, "shifts": [{"from": "free InCl3's In bonded to 3 Cl", "eV": {"r²SCAN": -4.33, "RPBE": -4.24, "PBEsol": -4.03}, "initial-state_part_in_r²SCAN_eV": -1.08, "final-state_part_in_r²SCAN_eV": -3.25}], "in_r²SCAN": {"bader_charge_without_and_with_the_hole_e": [0.79, 0.77], "species'_gain_of_bader_electrons_with_the_hole": 1.0, "correction_for_the_hole's_images_already_included_eV": 0.0}}, {"line": "Cl 2p3/2", "atom": "Cl2", "which_is": "Cl, bonded to 3 Ru of the surface", "atoms_like_it_with_itself": 2, "bond_lengths_ang": {"surface Ru": [2.46, 2.47, 2.48]}, "height_over_the_clean_face's_outermost_heavy_atom_ang": 1.9, "binding_energy_eV": {"r²SCAN": 198.84, "RPBE": 198.92, "PBEsol": 198.97}, "shifts": [{"from": "free InCl3's Cl bonded to In", "eV": {"r²SCAN": -2.04, "RPBE": -2.05, "PBEsol": -1.82}, "initial-state_part_in_r²SCAN_eV": 1.01, "final-state_part_in_r²SCAN_eV": -3.05}], "in_r²SCAN": {"bader_charge_without_and_with_the_hole_e": [-0.46, -0.03], "species'_gain_of_bader_electrons_with_the_hole": 0.62, "correction_for_the_hole's_images_already_included_eV": 0.0}}, {"line": "Cl 2p3/2", "atom": "Cl3", "which_is": "Cl in ClIn, bonded to In", "atoms_like_it_with_itself": 1, "bond_lengths_ang": {"In": [2.32]}, "height_over_the_clean_face's_outermost_heavy_atom_ang": 4.5, "doubt": "The hole draws much of an electron from the slab, although it lies over 4 Å above the surface. That state may be weak in a spectrum, whose main line would then lie higher.", "binding_energy_eV": {"r²SCAN": 198.01, "RPBE": 198.1, "PBEsol": 198.06}, "shifts": [{"from": "free InCl3's Cl bonded to In", "eV": {"r²SCAN": -2.87, "RPBE": -2.86, "PBEsol": -2.72}, "initial-state_part_in_r²SCAN_eV": -0.74, "final-state_part_in_r²SCAN_eV": -2.13}], "in_r²SCAN": {"bader_charge_without_and_with_the_hole_e": [-0.56, 0.04], "species'_gain_of_bader_electrons_with_the_hole": 0.83, "correction_for_the_hole's_images_already_included_eV": -0.16}}, {"line": "Ru 3d5/2", "atom": "Ru4", "which_is": "surface Ru bonded to 9 Ru, and to Cl of the species", "atoms_like_it_with_itself": 6, "bond_lengths_ang": {"Ru": "2.58 to 2.73", "species Cl": [2.46]}, "height_over_the_clean_face's_outermost_heavy_atom_ang": 0.0, "binding_energy_eV": {"r²SCAN": 279.73, "RPBE": 279.74, "PBEsol": 279.77}, "shifts": [{"from": "the substrate's own line", "eV": {"r²SCAN": -0.27, "RPBE": -0.25, "PBEsol": -0.23}, "initial-state_part_in_r²SCAN_eV": -0.21, "final-state_part_in_r²SCAN_eV": -0.06}], "in_r²SCAN": {"bader_charge_without_and_with_the_hole_e": [0.08, -0.2], "range_of_the_like_atoms'_initial-state_shifts_from_this_one_eV": [-0.04, 0.02], "correction_for_the_hole's_images_already_included_eV": 0.0}}, {"line": "Ru 3d5/2", "atom": "Ru5", "which_is": "surface Ru bonded to 9 Ru, and to In of the species", "atoms_like_it_with_itself": 3, "bond_lengths_ang": {"Ru": "2.56 to 2.77", "species In": [2.71]}, "height_over_the_clean_face's_outermost_heavy_atom_ang": 0.0, "binding_energy_eV": {"r²SCAN": 279.61, "RPBE": 279.62, "PBEsol": 279.63}, "shifts": [{"from": "the substrate's own line", "eV": {"r²SCAN": -0.38, "RPBE": -0.38, "PBEsol": -0.36}, "initial-state_part_in_r²SCAN_eV": -0.34, "final-state_part_in_r²SCAN_eV": -0.04}], "in_r²SCAN": {"bader_charge_without_and_with_the_hole_e": [-0.16, -0.43], "range_of_the_like_atoms'_initial-state_shifts_from_this_one_eV": [-0.06, 0.01], "correction_for_the_hole's_images_already_included_eV": 0.0}}], "agreement_of_the_functionals": {"shifts_whose_sign_they_agree_on": 5, "shifts_whose_sign_they_disagree_on": 0, "their_mean_span": "0.15 eV, or 8% of the shifts' mean size"}, "clean_face's_top_atoms'_binding_energies_in_r²SCAN_eV": ["Ru bonded to 9 Ru, 0.0 Å deep: 279.65", "Ru bonded to 12 Ru, 2.0 Å deep: 280.16"], "structure": {"about": "In Å, with z along the outward normal. The atoms with lines are numbered, and the rest of the species and the slab's nearest atoms follow.", "cell_ang": [[10.788, 0.0, 0.0], [-5.394, 9.343, 0.0], [0.0, 0.0, 21.0]], "atoms": ["In1 0.00 0.00 0.00", "Cl2 -4.08 -2.47 -0.31", "Cl3 -0.03 -0.06 2.32", "Ru4 -5.41 -1.69 -2.23", "Ru5 1.37 0.67 -2.24", "Cl -0.05 -4.80 -0.31", "Ru -1.34 -4.04 -2.24", "Ru -0.02 -6.36 -2.23", "Ru -4.08 -4.02 -2.23", "Ru -2.73 -1.68 -2.23", "Ru 1.33 -4.02 -2.23", "Ru 2.69 1.43 -4.30", "Ru -6.76 -0.90 -4.29", "Ru -5.42 -3.25 -4.28", "Ru -4.06 -0.90 -4.29", "Ru 1.33 -0.92 -4.30", "Ru -0.02 1.43 -4.30", "Ru 2.65 2.95 -2.25", "Ru 4.01 0.64 -2.25", "Ru 2.66 -1.67 -2.25", "Ru -0.03 2.97 -2.24", "Ru 0.00 -1.67 -2.24", "Ru -4.05 0.67 -2.25", "Ru -1.40 0.67 -2.24", "Ru -6.78 -4.04 -2.24"]}, "run_times": ["the ground state of a slab in VASP, in PBEsol and then RPBE and then r²SCAN (68 atoms): 1,943 s on 16 vCPUs (AMD EPYC).", "a core hole of a slab in VASP, in PBEsol and then RPBE and then r²SCAN, 5 runs (68 atoms): 1,233 to 2,345 s each on 16 vCPUs (AMD EPYC)."]}